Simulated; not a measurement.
{"material": "amorphous Tb₂O₃ on monolayer WS₂", "family": "amorphous insulators on monolayer channels", "design": {"channel": "WS2", "host": "Tb", "guest": null, "share": 0.3, "nitrogen": 0}, "what": "one periodic stack of amorphous Tb₂O₃ and monolayer WS₂, with two interfaces", "formula": "Tb42W12H8O67S24", "method": "A stack is periodic, with one perfect trigonal prismatic sheet of 12 formula units between the two faces of a film of the insulator. The film was melted and quenched alone by the learned potential PET-MAD, with every mass set to 25 u, and four hydrogens on each face, which extra anions balance (two H₂O in an oxide). Restraints kept it within 21 Å, the anions apart, and each hydrogen on an anion near its face. That potential, with D3's dispersion, laid the sheet on the film and set the stack's height. Then r²SCAN+rVV10 relaxed its atoms for up to about eight steps at Γ, and r²SCAN at one other k-point lined up the sheet and the film's middle by the potentials at their atoms. The insulator's edges are medians over 6 cells of the glass alone, which PET-MAD quenched and r²SCAN relaxed. They are from PBE0 with 1/ε∞ of exact exchange, in one snapshot of PET-MAD's zero-point and 300 K vibrations. The sheet is cut from the 2H crystal, as r²SCAN+rVV10 relaxes that. Its edges are the free sheet's in HSE06, each moved as spin–orbit coupling moves r²SCAN's. The code is our DFT code, but for the crystal, the spin–orbit shifts and the glass's ε∞, which are VASP's.", "check_against_measurements": {"summary": "This method failed its check, against 20 barriers for holes by photoemission on MoS₂ and WS₂ of one or more layers. A change of insulator was 1.31 eV off (root mean square), where 0.5 was allowed and predicting no change gives 1.28. The values were 1.0 eV off, and the worst, one each of TiO₂ and ZnO, 2.5 eV. Three changes of channel on silica were 0.95 eV off, against 0.57. Six conduction edges by internal photoemission were from 0.4 eV too low to 1.4 eV too high. These figures are from before hydrogen was tethered to the anions in the melt. The channel's gap, which the barrier for electrons subtracts, is unchecked, as are the density, the permittivity and the bonds.", "properties": {}}, "known_limit": "Where our DFT code holds a lanthanide's 4f shell in the core, it uses pslibrary's PAW files with an added f projector. That projector was set by agreement with VASP, so a repeat in VASP isn't wholly independent.", "caveats": ["The barriers rest on the dipoles of the film's faces, which the potential and the assumed amount of hydrogen set, and the standard errors leave that out. The potential feels no long-range field, and nothing keeps a film unpolarised. So a stack's barriers are for the film's middle, between faces whose own can differ by 2 eV. An insulator that is grown on a sheet may meet it quite differently, and its screening of the sheet's gap isn't included.", "A stack has a gap if r²SCAN gives it over 0.3 eV at its one k-point. The others are averaged in, and the mean is unsound if they are the majority.", "The learned potential treated Tb as Y. DFT has Tb with its 4f shell in the core, so the edges leave out any 4f levels.", "By our own rule, a cell is partly crystallised if its cations' strongest Bragg peak is over half a perfect crystal's. Glassy ones have 0.15 to 0.4 of it, and some lie between.", "The hybrid's gaps of these glasses can miss those of real films by about 2 eV either way. Silica's is 9.9 eV against a measured 8.9 (Afanas'ev and Stesmans, 2000).", "The quick quench leaves defects in some films, such as molecules of water, or silicon with under four anions."], "this_stack": {"electron_barrier_ev": 3.053, "hole_barrier_ev": 0.015, "r2scan_gap_at_one_k_point_ev": 1.288}, "mean_of_all_stacks": {"electron_barrier_ev": 2.764, "hole_barrier_ev": 0.304, "percent_with_a_gap": 100.0}, "partly_crystallised": false, "strongest_bragg_peak_of_the_cations": 0.424, "closest_pair_across_without_hydrogen": {"atoms": "S–O", "angstrom": 3.04}, "hydrogens_on_no_anion": 0, "oxygens_with_two_or_more_hydrogens": 0, "quench_ps": 14.1, "structure_from_learned_potential": {"lattice_angstrom": [[10.97, 0.0, 0.0], [-5.485, 9.5, 0.0], [0.0, 0.0, 24.322]], "sites_fractional": [["W", 0.1699, 0.6629, 0.0572], ["S", 0.8345, 0.3291, 0.9926], ["S", 0.8363, 0.3305, 0.1203], ["W", 0.3372, 0.9967, 0.0565], ["S", 0.0042, 0.6628, 0.9918], ["S", 0.0019, 0.663, 0.1206], ["W", 0.1668, 0.1606, 0.0557], ["S", 0.8367, 0.8295, 0.9927], ["S", 0.8379, 0.8319, 0.1202], ["W", 0.3351, 0.4957, 0.0578], ["S", 0.0023, 0.164, 0.9913], ["S", 0.0018, 0.1639, 0.1196], ["W", 0.5026, 0.8298, 0.0582], ["S", 0.1716, 0.4972, 0.9929], ["S", 0.1683, 0.4952, 0.1214], ["W", 0.5046, 0.3294, 0.0565], ["S", 0.1702, 0.9958, 0.9915], ["S", 0.1694, 0.9959, 0.1197], ["W", 0.6696, 0.662, 0.0572], ["S", 0.3364, 0.3284, 0.9941], ["S", 0.3335, 0.3259, 0.1195], ["W", 0.8362, 0.9975, 0.0559], ["S", 0.5012, 0.6628, 0.9943], ["S", 0.503, 0.6617, 0.1222], ["W", 0.6684, 0.1624, 0.0566], ["S", 0.3375, 0.8295, 0.9935], ["S", 0.3358, 0.8302, 0.1218], ["W", 0.8353, 0.4968, 0.0562], ["S", 0.503, 0.1627, 0.9918], ["S", 0.5031, 0.1636, 0.121], ["W", 0.004, 0.8294, 0.0561], ["S", 0.6687, 0.4969, 0.9919], ["S", 0.6695, 0.4963, 0.121], ["W", 0.0028, 0.3304, 0.0561], ["S", 0.6673, 0.9943, 0.9927], ["S", 0.6713, 0.9976, 0.1212], ["O", 0.7365, 0.6957, 0.2412], ["O", 0.394, 0.1411, 0.819], ["Tb", 0.1347, 0.8081, 0.3944], ["O", 0.0388, 0.3139, 0.3018], ["Tb", 0.8311, 0.4905, 0.4355], ["Tb", 0.4911, 0.9007, 0.3495], ["O", 0.7916, 0.4356, 0.742], ["Tb", 0.8622, 0.0738, 0.7667], ["Tb", 0.7162, 0.3217, 0.5696], ["Tb", 0.8032, 0.8663, 0.3919], ["O", 0.0698, 0.6277, 0.7589], ["O", 0.3862, 0.573, 0.6913], ["O", 0.898, 0.6942, 0.3991], ["O", 0.9799, 0.0919, 0.8437], ["O", 0.5746, 0.117, 0.3188], ["Tb", 0.1295, 0.3393, 0.8368], ["O", 0.7592, 0.7876, 0.4858], ["O", 0.4251, 0.6279, 0.4421], ["O", 0.3361, 0.7481, 0.5238], ["O", 0.0618, 0.0959, 0.7146], ["Tb", 0.8082, 0.2175, 0.3218], ["O", 0.5741, 0.5081, 0.7583], ["O", 0.5173, 0.8274, 0.258], ["Tb", 0.3583, 0.9675, 0.5106], ["O", 0.383, 0.2254, 0.6862], ["O", 0.2431, 0.5705, 0.8139], ["Tb", 0.2065, 0.0413, 0.7637], ["Tb", 0.1488, 0.5133, 0.3485], ["Tb", 0.6264, 0.4218, 0.6855], ["Tb", 0.1171, 0.6811, 0.8457], ["O", 0.474, 0.1726, 0.5496], ["O", 0.6428, 0.4366, 0.3728], ["O", 0.4209, 0.3988, 0.2367], ["O", 0.8204, 0.8346, 0.7775], ["O", 0.9441, 0.0631, 0.4418], ["Tb", 0.7168, 0.6422, 0.5686], ["O", 0.3644, 0.4559, 0.8814], ["O", 0.1863, 0.3848, 0.4146], ["Tb", 0.2162, 0.2794, 0.2848], ["O", 0.663, 0.3829, 0.8656], ["O", 0.1679, 0.6203, 0.6542], ["O", 0.8919, 0.0364, 0.5836], ["Tb", 0.562, 0.8024, 0.4941], ["O", 0.9788, 0.3102, 0.7703], ["Tb", 0.803, 0.3415, 0.8194], ["O", 0.0736, 0.3255, 0.6553], ["O", 0.9441, 0.8609, 0.3206], ["Tb", 0.0656, 0.7304, 0.6211], ["Tb", 0.1797, 0.1849, 0.4318], ["Tb", 0.3601, 0.6488, 0.6087], ["O", 0.9341, 0.8016, 0.582], ["Tb", 0.0457, 0.2653, 0.5727], ["O", 0.2991, 0.2122, 0.3518], ["O", 0.0829, 0.8646, 0.8197], ["O", 0.2605, 0.2895, 0.7869], ["O", 0.6175, 0.019, 0.5253], ["Tb", 0.2206, 0.5441, 0.4796], ["O", 0.41, 0.3144, 0.4529], ["O", 0.2592, 0.7472, 0.3406], ["Tb", 0.4368, 0.6934, 0.8583], ["Tb", 0.2496, 0.3265, 0.7018], ["O", 0.5625, 0.436, 0.6005], ["Tb", 0.4925, 0.2045, 0.3795], ["O", 0.8796, 0.6332, 0.8508], ["O", 0.1509, 0.9504, 0.4623], ["Tb", 0.6637, 0.9836, 0.6161], ["O", 0.2451, 0.9202, 0.5897], ["O", 0.8982, 0.3081, 0.5258], ["Tb", 0.4556, 0.4896, 0.3907], ["Tb", 0.9765, 0.4382, 0.6953], ["O", 0.5046, 0.8018, 0.7809], ["Tb", 0.9791, 0.9471, 0.5161], ["O", 0.7016, 0.1187, 0.8072], ["O", 0.6623, 0.7367, 0.8805], ["Tb", 0.3915, 0.3136, 0.5414], ["Tb", 0.7893, 0.1314, 0.4651], ["O", 0.3959, 0.9861, 0.4141], ["O", 0.451, 0.8586, 0.6508], ["O", 0.054, 0.8376, 0.6938], ["Tb", 0.4755, 0.0016, 0.812], ["O", 0.0756, 0.589, 0.4274], ["O", 0.7899, 0.0108, 0.3175], ["Tb", 0.9028, 0.8684, 0.859], ["Tb", 0.4779, 0.3633, 0.8274], ["O", 0.266, 0.4539, 0.5535], ["Tb", 0.8975, 0.6823, 0.7535], ["O", 0.6438, 0.9286, 0.4166], ["O", 0.0834, 0.0936, 0.2302], ["O", 0.6261, 0.6768, 0.3434], ["O", 0.7529, 0.6722, 0.6736], ["O", 0.7479, 0.943, 0.6911], ["O", 0.7784, 0.2713, 0.4054], ["O", 0.7424, 0.4907, 0.5119], ["O", 0.9122, 0.486, 0.3057], ["O", 0.9989, 0.4412, 0.8783], ["O", 0.1611, 0.1733, 0.5273], ["Tb", 0.7949, 0.6204, 0.3174], ["O", 0.3433, 0.8255, 0.8688], ["Tb", 0.6096, 0.7157, 0.7263], ["O", 0.5858, 0.747, 0.5811], ["Tb", 0.5193, 0.6295, 0.2603], ["O", 0.8604, 0.4888, 0.629], ["Tb", 0.4084, 0.0458, 0.6512], ["Tb", 0.8652, 0.9251, 0.2558], ["O", 0.643, 0.1721, 0.6412], ["O", 0.3426, 0.943, 0.7375], ["O", 0.3369, 0.5044, 0.3161], ["Tb", 0.9246, 0.9239, 0.6592], ["Tb", 0.3002, 0.7172, 0.7301], ["H", 0.4837, 0.8665, 0.2306], ["H", 0.1254, 0.0709, 0.1999], ["H", 0.4517, 0.3597, 0.2082], ["H", 0.9504, 0.4979, 0.2691], ["H", 0.9596, 0.4226, 0.9149], ["H", 0.6527, 0.6653, 0.906], ["H", 0.7908, 0.5446, 0.8624], ["H", 0.371, 0.4378, 0.9198]]}, "structure_after_r2scan": {"lattice_angstrom": [[10.97, 0.0, 0.0], [-5.485, 9.5, 0.0], [0.0, 0.0, 24.322]], "sites_fractional": [["W", 0.1766, 0.6253, 0.0604], ["S", 0.8414, 0.2915, 0.9953], ["S", 0.8421, 0.2917, 0.1241], ["W", 0.3435, 0.9584, 0.0589], ["S", 0.0106, 0.6258, 0.9953], ["S", 0.0091, 0.6258, 0.1244], ["W", 0.1749, 0.124, 0.0586], ["S", 0.8431, 0.7915, 0.9949], ["S", 0.8452, 0.7949, 0.1235], ["W", 0.342, 0.4575, 0.0608], ["S", 0.0091, 0.1263, 0.994], ["S", 0.0087, 0.1248, 0.1234], ["W", 0.5094, 0.7923, 0.0606], ["S", 0.1768, 0.4589, 0.9958], ["S", 0.1749, 0.4574, 0.1251], ["W", 0.5105, 0.2924, 0.0592], ["S", 0.1765, 0.9579, 0.9939], ["S", 0.1769, 0.9585, 0.123], ["W", 0.6768, 0.625, 0.0604], ["S", 0.3432, 0.2921, 0.9951], ["S", 0.3408, 0.2881, 0.1233], ["W", 0.8425, 0.9595, 0.0586], ["S", 0.5089, 0.6248, 0.9971], ["S", 0.5099, 0.6256, 0.1253], ["W", 0.6753, 0.1249, 0.0595], ["S", 0.3433, 0.7903, 0.9955], ["S", 0.3426, 0.793, 0.1248], ["W", 0.8419, 0.459, 0.0598], ["S", 0.5099, 0.1257, 0.9942], ["S", 0.509, 0.125, 0.1239], ["W", 0.0103, 0.7924, 0.0592], ["S", 0.6765, 0.4598, 0.9947], ["S", 0.6759, 0.4581, 0.1248], ["W", 0.0088, 0.2918, 0.0596], ["S", 0.674, 0.9578, 0.9947], ["S", 0.6775, 0.9597, 0.1244], ["O", 0.7625, 0.7065, 0.2425], ["O", 0.3907, 0.1609, 0.8139], ["Tb", 0.1224, 0.8156, 0.3886], ["O", 0.047, 0.3144, 0.2942], ["Tb", 0.8315, 0.4879, 0.4375], ["Tb", 0.4683, 0.8735, 0.3541], ["O", 0.7803, 0.4494, 0.7442], ["Tb", 0.8497, 0.0861, 0.7665], ["Tb", 0.703, 0.3379, 0.5687], ["Tb", 0.8115, 0.8703, 0.3914], ["O", 0.06, 0.6423, 0.7577], ["O", 0.3748, 0.5875, 0.6888], ["O", 0.8855, 0.6928, 0.4024], ["O", 0.9679, 0.1079, 0.8455], ["O", 0.5854, 0.1004, 0.3128], ["Tb", 0.1198, 0.3518, 0.8371], ["O", 0.7522, 0.8012, 0.4835], ["O", 0.4135, 0.6666, 0.4231], ["O", 0.3289, 0.7572, 0.519], ["O", 0.0473, 0.1117, 0.7158], ["Tb", 0.8171, 0.1932, 0.3245], ["O", 0.564, 0.5249, 0.758], ["O", 0.5124, 0.8343, 0.2604], ["Tb", 0.3497, 0.9761, 0.5071], ["O", 0.3651, 0.2427, 0.6778], ["O", 0.2358, 0.5866, 0.8129], ["Tb", 0.1955, 0.0547, 0.7611], ["Tb", 0.1467, 0.5193, 0.3428], ["Tb", 0.6196, 0.4366, 0.6848], ["Tb", 0.1106, 0.6972, 0.844], ["O", 0.4579, 0.1779, 0.5514], ["O", 0.6425, 0.4367, 0.3746], ["O", 0.4506, 0.4223, 0.2371], ["O", 0.8055, 0.8484, 0.7792], ["O", 0.9484, 0.0783, 0.4384], ["Tb", 0.7083, 0.6586, 0.5644], ["O", 0.3566, 0.4698, 0.8832], ["O", 0.1867, 0.3949, 0.4082], ["Tb", 0.2389, 0.2995, 0.284], ["O", 0.6539, 0.4004, 0.8704], ["O", 0.154, 0.6299, 0.6532], ["O", 0.8781, 0.0525, 0.578], ["Tb", 0.5537, 0.8143, 0.4883], ["O", 0.9703, 0.3254, 0.7716], ["Tb", 0.7951, 0.3589, 0.8212], ["O", 0.0576, 0.3341, 0.6535], ["O", 0.9875, 0.8531, 0.323], ["Tb", 0.0476, 0.7394, 0.6216], ["Tb", 0.1891, 0.2004, 0.4325], ["Tb", 0.3454, 0.6626, 0.6046], ["O", 0.9225, 0.8178, 0.5817], ["Tb", 0.0328, 0.2831, 0.5696], ["O", 0.3276, 0.2462, 0.3544], ["O", 0.073, 0.8797, 0.8186], ["O", 0.251, 0.3028, 0.7868], ["O", 0.6021, 0.0253, 0.5203], ["Tb", 0.218, 0.556, 0.4726], ["O", 0.4031, 0.3593, 0.4636], ["O", 0.2411, 0.749, 0.3345], ["Tb", 0.4313, 0.7102, 0.8558], ["Tb", 0.2374, 0.3428, 0.7013], ["O", 0.5671, 0.4498, 0.5985], ["Tb", 0.517, 0.2029, 0.3707], ["O", 0.8725, 0.649, 0.8525], ["O", 0.1519, 0.9688, 0.4581], ["Tb", 0.6512, 0.9956, 0.613], ["O", 0.2292, 0.9205, 0.5853], ["O", 0.8857, 0.3282, 0.5208], ["Tb", 0.4572, 0.4974, 0.3894], ["Tb", 0.9646, 0.4498, 0.6956], ["O", 0.4974, 0.8196, 0.7794], ["Tb", 0.9786, 0.9612, 0.5141], ["O", 0.693, 0.1363, 0.8079], ["O", 0.6559, 0.7541, 0.8888], ["Tb", 0.374, 0.3231, 0.5499], ["Tb", 0.7874, 0.1367, 0.4659], ["O", 0.3943, 0.9888, 0.4099], ["O", 0.4384, 0.8712, 0.6485], ["O", 0.0465, 0.8575, 0.6934], ["Tb", 0.4669, 0.0158, 0.8095], ["O", 0.0693, 0.5911, 0.4221], ["O", 0.8303, 0.003, 0.312], ["Tb", 0.8937, 0.8844, 0.8593], ["Tb", 0.4695, 0.3797, 0.827], ["O", 0.2541, 0.4663, 0.5507], ["Tb", 0.8867, 0.699, 0.7532], ["O", 0.6571, 0.9455, 0.4107], ["O", 0.1454, 0.1003, 0.231], ["O", 0.6379, 0.6814, 0.3432], ["O", 0.7484, 0.6872, 0.674], ["O", 0.7378, 0.9569, 0.689], ["O", 0.7592, 0.261, 0.4029], ["O", 0.7498, 0.5141, 0.5117], ["O", 0.9036, 0.4663, 0.3074], ["O", 0.9944, 0.461, 0.8802], ["O", 0.148, 0.1833, 0.5282], ["Tb", 0.798, 0.6108, 0.3196], ["O", 0.3378, 0.8418, 0.8697], ["Tb", 0.5976, 0.7299, 0.7223], ["O", 0.5724, 0.7591, 0.5773], ["Tb", 0.5434, 0.6548, 0.2612], ["O", 0.8464, 0.4984, 0.631], ["Tb", 0.3941, 0.0583, 0.6463], ["Tb", 0.9246, 0.9277, 0.2563], ["O", 0.6303, 0.1826, 0.64], ["O", 0.3327, 0.9583, 0.7347], ["O", 0.3477, 0.524, 0.3115], ["Tb", 0.917, 0.9447, 0.6567], ["Tb", 0.2903, 0.7326, 0.7271], ["H", 0.536, 0.9277, 0.2491], ["H", 0.2082, 0.0705, 0.2168], ["H", 0.4939, 0.3853, 0.2132], ["H", 0.9339, 0.4677, 0.2699], ["H", 0.9499, 0.4483, 0.9155], ["H", 0.6467, 0.6645, 0.8989], ["H", 0.7846, 0.5616, 0.8651], ["H", 0.3736, 0.4598, 0.9212]]}, "definitions": "The barrier for holes is the channel's valence edge less the insulator's, and that for electrons is the insulator's conduction edge less the channel's. By our own rule, the glass's valence edge passes over one filled level for every 20 anions, which in oxides usually puts it 0.2 to 0.7 eV under the highest, and with nitrogen can put it further. Its conduction edge passes over up to as many empty levels that are spread over fewer than ten atoms.", "run_times": ["r²SCAN and HSE06 on the channel in our DFT code, 2 runs (3 to 12 atoms): 22 to 28 s each on 16 vCPUs (AMD EPYC, Intel Xeon).", "melt, quench and vibrations of the glass with PET-MAD, 6 runs (95 atoms): 2,027 to 2,539 s each on 4 vCPUs (AMD EPYC).", "r²SCAN relaxation of the glass in our DFT code, 6 runs (95 atoms): 109 to 561 s each on 16 vCPUs (AMD EPYC, Intel Xeon).", "levels of the glass in our DFT code, once with HSE06 and twice with dielectric-dependent PBE0, 6 runs (95 atoms): 208 to 405 s each on 16 vCPUs (AMD EPYC).", "melt and quench of the film with PET-MAD, 16 runs (117 atoms): 1,512 to 6,710 s each on 4 vCPUs (AMD EPYC).", "relaxation of the sheet on the film with PET-MAD and D3, 16 runs (153 atoms): 226 to 657 s each on 4 vCPUs (AMD EPYC, Intel Xeon).", "r²SCAN+rVV10 relaxation of the stack in our DFT code, 16 runs (153 atoms): 69 to 399 s each on 16 vCPUs (AMD EPYC, Intel Xeon)."]}